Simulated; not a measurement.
{"material": "amorphous SiO₂/largely crystalline HfO₂ with an oxide layer of 50% Ag and 50% Y, at 10.9×10¹⁴ cations/cm²", "family": "thinner and thicker dipole layers between amorphous silica and largely crystalline hafnia", "design": {"dopant": "Ag", "codopant": "Y", "share": 50, "cations": 12}, "added_cations_1e14_per_cm2": {"Ag": 5.44, "Y": 5.44}, "method": "Learned potentials made this structure. NEP89 quenched the two films, and PET-MAD relaxed them, and then, with every mass set to 25 u, melted the middle of the stack at 5000 K, held it at 3200 K for 4.5 ps, cooled it to 1400 K in 9 ps and then to 100 K, and relaxed it. r²SCAN at 500 eV (PAW, Γ point, dipole correction) then relaxed it for up to 12 steps, towards 0.12 eV/Å. Atoms tagged 0 stayed where the potentials put them, and those tagged 2 moved as one body. The undoped stacks' and crystalline oxides' values were calculated beforehand in the DFT code, with the same PAW files. A threshold shift is the vacuum step of a blank, which is the same stack with a layer of HfO₂, less this stack's. The blank's layer has as many cations as this one. What HSE06 adds to the blank is taken from a blank with eight. No cell was tested for whether bonds still join the silica to the hafnia.", "check_against_measurements": "At this dose the method failed its check. With La, Al and Y, mean shifts from the blank were 0.37 V off, where predicting no shift gives 0.29, though the three came out in the measured order. From the stack with no layer, which wasn't the check's zero, they were 0.20 V off. The measured values were interpolated or scaled from other doses, and the other elements and quantities are unchecked at this one. No measured shift was compared for Ag. Measured with Y alone, in other stacks: −0.14 V for 0.1 nm of its oxide, and −0.22 V for 0.7 nm (Zheng et al., IEEE Transactions on Electron Devices, 2022).", "limits": "There is no silicon channel, gate metal or fixed charge, and the layer was put at the interface by hand. The potentials have no explicit long-range electrostatics. PET-MAD's energies favour large dipoles more than r²SCAN's do, so it probably exaggerates differences between layers. The slab's free faces can set its gap. The melt's height is fixed by an assumed volume for each oxide, which the added thickness mostly repeats.", "note": "This is one small glass. Its step scatters from glass to glass by 0.6 to 1.2 V, depending on the layer, so only the mean of many is a prediction. A state's shares are as the DFT code divides it among the atoms, and another division would give other shares.", "zero_of_the_shifts": "The blank only adds HfO₂ to HfO₂, which should shift nothing, yet its vacuum step lies 0.41 ± 0.05 V from that of the stack with no layer, for an unknown cause. So the zero of these shifts is unsure by about that much, and those from the blank were mostly more negative than the measured ones.", "threshold_shift_of_all_cells_V": {"mean": -1.019, "standard_error": 0.088, "cells": 117, "mean_from_the_stack_with_no_layer": -0.579}, "r2SCAN": {"vacuum_step_hafnia_less_silica_eV": -1.922, "slab_gap_eV": 2.934, "highest_filled_state_shares": {"O": 0.41, "Si": 0.0, "Hf": 0.02, "Y": 0.01, "Ag": 0.56}, "lowest_empty_state_shares": {"O": 0.49, "Si": 0.01, "Hf": 0.14, "Y": 0.03, "Ag": 0.33}, "threshold_shift_V": -0.149, "largest_force_left_eV_per_angstrom": 0.088, "dopants": {"Ag": {"effective_coordination_number": 2.72, "oxygen_bond_angstrom": 2.255, "share_of_its_oxygens_on_Si": 0.47, "share_of_its_oxygens_on_Hf": 0.47}, "Y": {"effective_coordination_number": 5.56, "oxygen_bond_angstrom": 2.296, "share_of_its_oxygens_on_Si": 0.24, "share_of_its_oxygens_on_Hf": 0.76}}, "Si_O_Si_bridges": 44, "oxygens_on_one_Si": 8, "O_O_bonds": 0}, "structure_from_the_learned_potentials": {"cell_angstrom": [10.5, 10.5, 30.0], "elements": "O O O Si O O Si Si O O O O O O Si O O Si Si O O O Si O O Si Si Si Si O O O Si Si O O O O O O O O O Si O Si O O O O O O Si Si Si O Si O Si O Si O O Si O Si Si O O O O O O O Hf Hf O O O Hf O O O Hf O Hf Hf O O O O Hf O Hf O O Hf O Hf O Hf O O Hf O Hf O O O O O O Hf O O O O Hf Hf Hf O O O O O Hf O Hf O O O Hf Hf Hf O O Hf O Hf O O O O O O O O O Y Y Y O Ag O O Ag Y O Ag O Y Y Ag Ag O Ag O O", "tags": "010101000100110001111001111100000010100001110011001100111000000011110011212111122111122221111111211112222122122221112211222111121211211221221121111111111111111111111111", "positions_angstrom": [[1.491, 1.993, 8.912], [2.116, 4.093, 10.348], [9.067, 2.102, 5.407], [3.195, 9.603, 13.531], [9.126, 8.83, 7.564], [4.845, 6.143, 11.708], [10.117, 4.784, 8.288], [3.852, 3.66, 6.576], [1.049, 8.034, 7.631], [5.349, 8.587, 9.986], [8.272, 7.332, 5.564], [5.706, 0.946, 8.134], [7.204, 2.09, 9.985], [0.263, 10.168, 9.078], [5.2, 6.271, 7.19], [8.322, 10.027, 5.369], [3.523, 3.583, 8.136], [0.516, 1.053, 9.899], [1.947, 4.233, 11.956], [0.416, 4.05, 12.481], [7.721, 7.32, 10.313], [2.605, 4.09, 5.663], [10.39, 8.672, 8.567], [0.92, 0.78, 11.417], [9.355, 6.222, 12.029], [8.481, 2.267, 11.028], [6.844, 8.703, 10.57], [9.423, 4.702, 12.642], [1.323, 4.971, 6.038], [8.034, 4.657, 5.76], [4.728, 7.453, 6.184], [4.507, 6.543, 8.638], [7.152, 0.854, 8.885], [3.943, 8.838, 6.48], [2.963, 7.569, 10.414], [4.949, 4.838, 6.486], [9.739, 5.151, 9.826], [9.481, 3.463, 7.584], [6.614, 1.457, 5.688], [8.233, 0.871, 7.666], [0.058, 4.29, 5.298], [7.438, 9.994, 9.739], [2.89, 3.05, 12.631], [4.059, 7.944, 9.289], [1.112, 4.947, 7.666], [1.286, 8.006, 6.018], [9.704, 2.037, 10.015], [3.77, 2.085, 10.388], [4.82, 10.1, 6.053], [6.773, 6.34, 7.451], [8.394, 3.744, 11.76], [10.201, 7.748, 9.88], [9.26, 3.594, 5.967], [5.319, 1.043, 6.543], [2.74, 2.914, 9.398], [3.414, 8.112, 12.896], [3.889, 1.84, 12.026], [9.29, 6.03, 7.649], [9.034, 8.709, 5.94], [0.013, 8.662, 5.29], [8.076, 6.075, 6.567], [2.578, 8.879, 5.63], [1.52, 6.485, 5.541], [8.101, 0.973, 6.043], [6.75, 9.101, 12.141], [3.408, 6.886, 11.84], [9.206, 6.619, 10.459], [2.336, 5.758, 12.357], [3.565, 8.89, 8.059], [4.25, 2.17, 6.147], [3.484, 0.33, 12.482], [8.47, 1.206, 12.249], [7.084, 5.479, 24.003], [8.52, 4.03, 20.494], [4.372, 5.716, 24.103], [4.712, 9.167, 20.42], [6.585, 8.445, 16.354], [3.445, 5.129, 18.586], [6.259, 5.117, 15.386], [4.489, 1.814, 24.143], [8.396, 0.365, 24.145], [10.409, 0.176, 20.025], [5.41, 7.222, 19.957], [9.504, 8.822, 19.969], [3.297, 4.224, 15.89], [7.154, 7.407, 23.317], [1.59, 3.672, 22.534], [5.451, 7.429, 24.536], [0.17, 3.597, 24.122], [2.41, 8.682, 16.959], [2.887, 9.367, 19.58], [8.511, 9.418, 16.26], [8.181, 2.033, 18.817], [8.175, 5.531, 15.877], [8.493, 1.489, 21.765], [4.51, 6.996, 17.002], [9.747, 9.187, 23.938], [2.878, 6.734, 21.076], [4.306, 5.444, 20.418], [8.714, 4.143, 17.177], [9.695, 2.058, 20.198], [8.213, 8.165, 24.71], [8.499, 6.29, 22.172], [9.362, 5.216, 23.697], [5.88, 2.063, 22.71], [1.765, 3.904, 19.04], [2.903, 2.223, 23.061], [5.083, 5.504, 22.288], [0.289, 7.434, 20.874], [2.518, 5.129, 23.54], [3.167, 0.106, 24.302], [8.672, 9.12, 22.228], [6.574, 3.985, 22.555], [1.692, 9.735, 14.096], [3.555, 9.748, 22.03], [2.891, 3.916, 20.804], [10.446, 6.876, 24.183], [4.362, 9.043, 23.772], [6.74, 7.656, 18.36], [7.279, 3.958, 18.83], [4.82, 3.764, 24.617], [5.68, 0.124, 24.263], [8.207, 3.404, 23.601], [6.036, 0.197, 20.554], [8.436, 6.969, 19.533], [9.766, 5.681, 20.423], [8.041, 9.292, 18.507], [9.574, 1.908, 23.48], [0.673, 5.535, 18.829], [0.395, 0.459, 24.09], [0.292, 8.556, 18.533], [4.794, 5.046, 16.866], [7.016, 0.224, 22.637], [4.325, 9.029, 16.611], [9.018, 7.327, 16.104], [3.066, 7.457, 23.998], [1.876, 0.327, 22.569], [5.423, 2.003, 12.524], [1.482, 6.934, 22.791], [5.987, 8.878, 22.37], [0.575, 1.826, 22.017], [0.29, 5.289, 22.236], [1.024, 8.903, 22.906], [6.002, 4.172, 20.497], [4.056, 0.456, 17.34], [7.474, 0.738, 16.38], [5.717, 3.174, 17.868], [6.75, 5.686, 17.822], [6.821, 0.374, 13.372], [1.45, 10.422, 18.112], [10.467, 0.48, 13.381], [4.424, 9.676, 14.648], [6.489, 7.958, 14.131], [8.642, 9.882, 14.305], [8.973, 4.846, 14.185], [5.738, 4.045, 11.189], [2.02, 7.391, 18.978], [10.361, 2.117, 14.75], [5.491, 5.501, 13.549], [5.385, 9.224, 18.445], [9.383, 2.03, 16.649], [6.26, 0.819, 18.272], [3.595, 2.247, 16.506], [0.64, 8.164, 15.597], [10.16, 10.484, 16.755], [1.522, 3.339, 15.098], [0.443, 3.67, 20.525], [0.731, 2.259, 18.345]]}, "structure_after_r2SCAN": {"cell_angstrom": [10.5, 10.5, 30.0], "elements": "O O O Si O O Si Si O O O O O O Si O O Si Si O O O Si O O Si Si Si Si O O O Si Si O O O O O O O O O Si O Si O O O O O O Si Si Si O Si O Si O Si O O Si O Si Si O O O O O O O Hf Hf O O O Hf O O O Hf O Hf Hf O O O O Hf O Hf O O Hf O Hf O Hf O O Hf O Hf O O O O O O Hf O O O O Hf Hf Hf O O O O O Hf O Hf O O O Hf Hf Hf O O Hf O Hf O O O O O O O O O Y Y Y O Ag O O Ag Y O Ag O Y Y Ag Ag O Ag O O", "tags": "010101000100110001111001111100000010100001110011001100111000000011110011212111122111122221111111211112222122122221112211222111121211211221221121111111111111111111111111", "positions_angstrom": [[1.491, 1.993, 8.912], [2.174, 4.111, 10.296], [9.067, 2.102, 5.407], [3.341, 9.581, 13.332], [9.126, 8.83, 7.564], [4.856, 6.04, 11.528], [10.117, 4.784, 8.288], [3.852, 3.66, 6.576], [1.049, 8.034, 7.631], [5.347, 8.591, 9.981], [8.272, 7.332, 5.564], [5.706, 0.946, 8.134], [7.197, 2.092, 9.986], [0.265, 10.173, 9.035], [5.2, 6.271, 7.19], [8.322, 10.027, 5.369], [3.523, 3.583, 8.136], [0.513, 1.044, 9.863], [2.009, 4.203, 11.897], [0.466, 4.025, 12.34], [7.722, 7.325, 10.298], [2.605, 4.09, 5.663], [10.39, 8.672, 8.567], [0.969, 0.757, 11.354], [9.358, 6.212, 12.017], [8.48, 2.238, 11.039], [6.847, 8.717, 10.551], [9.488, 4.662, 12.551], [1.323, 4.971, 6.038], [8.034, 4.657, 5.76], [4.728, 7.453, 6.184], [4.507, 6.543, 8.638], [7.152, 0.854, 8.885], [3.943, 8.838, 6.48], [2.952, 7.553, 10.395], [4.949, 4.838, 6.486], [9.744, 5.164, 9.821], [9.481, 3.463, 7.584], [6.614, 1.457, 5.688], [8.233, 0.871, 7.666], [0.058, 4.29, 5.298], [7.45, 9.99, 9.709], [2.93, 2.994, 12.548], [4.058, 7.944, 9.284], [1.112, 4.947, 7.666], [1.286, 8.006, 6.018], [9.691, 2.003, 10.006], [3.847, 2.101, 10.317], [4.82, 10.1, 6.053], [6.773, 6.34, 7.451], [8.416, 3.737, 11.711], [10.202, 7.767, 9.893], [9.26, 3.594, 5.967], [5.319, 1.043, 6.543], [2.755, 2.9, 9.378], [3.546, 8.036, 12.839], [3.959, 1.801, 11.946], [9.29, 6.03, 7.649], [9.034, 8.709, 5.94], [0.013, 8.662, 5.29], [8.076, 6.075, 6.567], [2.578, 8.879, 5.63], [1.52, 6.485, 5.541], [8.101, 0.973, 6.043], [6.776, 9.117, 12.108], [3.459, 6.82, 11.774], [9.203, 6.629, 10.448], [2.396, 5.715, 12.352], [3.565, 8.89, 8.059], [4.25, 2.17, 6.147], [3.523, 0.258, 12.222], [8.477, 1.202, 12.265], [7.227, 5.484, 23.618], [8.544, 4.029, 20.275], [4.515, 5.721, 23.718], [4.836, 9.169, 20.056], [6.745, 8.495, 16.02], [3.565, 5.099, 18.203], [6.482, 5.005, 15.109], [4.632, 1.818, 23.758], [8.539, 0.369, 23.76], [10.579, 0.148, 19.678], [5.523, 7.208, 19.612], [9.627, 8.82, 19.583], [3.531, 4.242, 15.465], [7.296, 7.411, 22.932], [1.733, 3.677, 22.149], [5.593, 7.434, 24.151], [0.313, 3.601, 23.737], [2.617, 8.536, 16.663], [2.992, 9.394, 19.239], [8.712, 9.345, 15.998], [8.293, 1.969, 18.496], [8.342, 5.475, 15.751], [8.644, 1.46, 21.388], [4.87, 6.958, 16.755], [9.889, 9.192, 23.553], [2.994, 6.733, 20.71], [4.41, 5.434, 20.046], [8.933, 4.099, 17.04], [9.848, 2.005, 19.826], [8.355, 8.169, 24.325], [8.642, 6.294, 21.787], [9.505, 5.221, 23.312], [6.022, 2.068, 22.325], [1.849, 3.91, 18.646], [3.046, 2.228, 22.676], [5.225, 5.508, 21.903], [0.402, 7.421, 20.472], [2.661, 5.134, 23.155], [3.31, 0.11, 23.917], [8.814, 9.125, 21.843], [6.717, 3.99, 22.17], [1.866, 9.719, 13.969], [3.691, 9.755, 21.658], [2.955, 3.935, 20.416], [10.588, 6.881, 23.798], [4.504, 9.048, 23.387], [6.823, 7.614, 17.997], [7.382, 3.871, 18.559], [4.962, 3.768, 24.232], [5.823, 0.129, 23.878], [8.35, 3.408, 23.216], [6.14, 0.211, 20.174], [8.559, 6.979, 19.154], [9.86, 5.67, 20.049], [8.127, 9.317, 18.18], [9.716, 1.913, 23.094], [0.788, 5.552, 18.451], [0.537, 0.463, 23.705], [0.398, 8.577, 18.122], [4.98, 4.97, 16.548], [7.159, 0.228, 22.252], [4.503, 8.97, 16.273], [9.161, 7.28, 15.9], [3.208, 7.461, 23.613], [2.018, 0.332, 22.184], [5.449, 1.945, 12.539], [1.625, 6.939, 22.406], [6.13, 8.882, 21.984], [0.72, 1.846, 21.623], [0.428, 5.285, 21.839], [1.167, 8.908, 22.521], [6.025, 4.102, 20.132], [4.151, 0.415, 16.954], [7.597, 0.719, 15.928], [5.842, 3.13, 17.512], [6.94, 5.611, 17.55], [6.858, 0.338, 13.479], [1.652, 10.412, 17.702], [10.571, 0.392, 13.278], [4.629, 9.749, 14.365], [6.902, 7.692, 13.844], [8.811, 9.68, 14.054], [9.151, 4.738, 14.119], [5.71, 3.976, 10.834], [2.098, 7.396, 18.649], [10.54, 2.14, 14.496], [5.648, 5.358, 13.289], [5.486, 9.219, 18.1], [9.526, 2.025, 16.332], [6.388, 0.776, 17.885], [3.835, 2.18, 15.955], [0.842, 7.999, 15.289], [10.331, 10.496, 16.38], [1.659, 3.389, 14.895], [0.486, 3.683, 20.09], [0.888, 2.216, 17.988]]}, "run_times": ["melt and quench of 2 cells with the learned potential PET-MAD, 64 runs (168 atoms): 2,908 to 5,626 s each on 4 vCPUs (AMD EPYC, Intel Xeon).", "r²SCAN relaxation, 120 runs (168 atoms): 112 to 866 s each on 16 vCPUs (AMD EPYC, Intel Xeon).", "HSE06 single point, 4 runs (168 atoms): 666 to 1,757 s each on 16 vCPUs (AMD EPYC, Intel Xeon)."]}